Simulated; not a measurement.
{"formula": "CsTh2(PO4)3", "space_group": "C2/c", "property": "phonon spectrum", "method": {"name": "harmonic phonons by finite displacements in r²SCAN", "program": "Our DFT code for the forces and phonopy 4.13 for the interpolation, with our own scripts for the force constants and sums", "known_error": "In our tests of r²SCAN, 11 of 136 crystals with a measured structure had an imaginary mode, and in 7 crystals whose lowest mode was at 20i to 73i cm⁻¹, VASP's lay within 9 cm⁻¹ of it."}, "notes": ["The LO–TO splitting is from Born charges and ε∞ found by perturbation theory in our DFT code with r²SCAN.", "The optical frequencies at Γ are without the shift of the longitudinal modes.", "The zone's boundary is listed only where a wave doubles the cell.", "A negative frequency is an imaginary one.", "Wavevectors q are in the reciprocal axes of the conventional cell.", "The vibrations are calculated without spin–orbit coupling, which can shift them with such heavy atoms.", "The remaining notes are on the crystal's structure and ground state.", "The gap in r²SCAN is typically 20 to 30% too narrow, by our tests."], "caution": "Some of these results are doubtful; see the notes after them.", "structure": {"cell": {"a": 17.996, "b": 6.992, "c": 8.189, "beta": 103.22}, "sites": [["Cs", "4e", 0, 0.0879, 0.25], ["Th", "8f", 0.155, 0.4065, 0.0318], ["P", "4e", 0, 0.5889, 0.25], ["P", "8f", 0.1929, 0.0918, 0.6791], ["O", "8f", 0.0275, 0.2937, 0.9108], ["O", "8f", 0.0718, 0.4694, 0.2428], ["O", "8f", 0.1473, 0.0931, 0.1445], ["O", "8f", 0.156, 0.2563, 0.5681], ["O", "8f", 0.2044, 0.1521, 0.8671], ["O", "8f", 0.2229, 0.4466, 0.3304]], "relaxed_in": "r²SCAN", "starting_structure": "a calculated one from the Materials Project"}, "values": {"has_imaginary_modes": null, "highest_frequency_cm-1": 1181, "optical_frequencies_at_gamma_cm-1": [3, 34, 58, 74, 75, 78, 81, 90, 94, 97, 97, 100, 114, 117, 128, 143, 145, 147, 150, 158, 162, 175, 176, 180, 180, 181, 184, 190, 194, 199, 206, 208, 209, 212, 213, 224, 225, 229, 235, 241, 242, 242, 244, 256, 257, 263, 264, 275, 287, 288, 301, 369, 373, 380, 403, 405, 412, 445, 453, 462, 476, 491, 503, 523, 526, 536, 542, 549, 550, 553, 562, 564, 568, 572, 572, 600, 608, 618, 623, 628, 635, 924, 926, 928, 943, 944, 957, 959, 961, 970, 972, 993, 996, 1005, 1010, 1034, 1049, 1056, 1060, 1067, 1076, 1076, 1079, 1109, 1138], "highest_longitudinal_frequency_at_gamma_cm-1": 1181, "frequencies_at_zone_boundary_cm-1": {"q = (1/2, 1/2, 0)": [-5, 37, 59, 61, 66, 78, 85, 91, 101, 102, 108, 108, 113, 115, 117, 117, 123, 128, 137, 144, 150, 150, 156, 157, 163, 166, 169, 170, 177, 190, 193, 196, 199, 206, 208, 213, 216, 217, 224, 225, 228, 233, 240, 246, 252, 255, 260, 265, 269, 279, 283, 289, 297, 317, 362, 376, 386, 387, 416, 416, 446, 448, 460, 464, 493, 499, 537, 539, 540, 544, 546, 556, 556, 559, 564, 564, 573, 577, 608, 612, 612, 619, 629, 633, 923, 925, 939, 941, 956, 957, 960, 962, 967, 968, 995, 996, 1003, 1018, 1032, 1033, 1038, 1045, 1073, 1073, 1106, 1116, 1173, 1178], "q = (1, 0, 0)": [7, 34, 37, 45, 53, 68, 75, 77, 83, 85, 87, 88, 95, 96, 105, 109, 118, 128, 138, 141, 143, 150, 155, 160, 176, 176, 176, 178, 184, 185, 191, 192, 204, 206, 207, 212, 212, 213, 227, 231, 234, 239, 242, 242, 243, 247, 260, 262, 264, 270, 284, 292, 292, 319, 371, 373, 385, 402, 406, 411, 443, 453, 462, 469, 495, 507, 523, 525, 542, 543, 552, 556, 560, 561, 561, 566, 568, 571, 606, 609, 614, 625, 636, 643, 926, 928, 932, 939, 944, 960, 963, 965, 970, 975, 993, 1006, 1007, 1008, 1034, 1044, 1068, 1071, 1073, 1074, 1088, 1098, 1135, 1138], "q = (1, 0, 1/2)": [25, 25, 56, 56, 62, 62, 69, 69, 76, 76, 91, 91, 100, 100, 107, 107, 122, 122, 136, 136, 149, 149, 162, 162, 174, 174, 183, 183, 194, 194, 200, 200, 203, 203, 205, 205, 219, 219, 221, 221, 231, 231, 244, 244, 247, 247, 256, 256, 259, 259, 285, 285, 293, 293, 376, 376, 388, 388, 413, 413, 447, 447, 470, 470, 496, 496, 524, 524, 545, 545, 552, 552, 563, 563, 568, 568, 570, 570, 604, 604, 627, 627, 630, 630, 927, 927, 941, 941, 961, 961, 962, 962, 974, 974, 998, 998, 1021, 1021, 1043, 1043, 1057, 1057, 1072, 1072, 1080, 1080, 1131, 1131], "q = (0, 0, 1/2)": [27, 27, 53, 53, 57, 57, 72, 72, 79, 79, 99, 99, 102, 102, 103, 103, 121, 121, 134, 134, 143, 143, 161, 161, 168, 168, 184, 184, 191, 191, 199, 199, 203, 203, 204, 204, 210, 210, 222, 222, 238, 238, 244, 244, 254, 254, 259, 259, 267, 267, 279, 279, 306, 306, 374, 374, 387, 387, 412, 412, 447, 447, 465, 465, 502, 502, 525, 525, 544, 544, 550, 550, 560, 560, 564, 564, 575, 575, 612, 612, 619, 619, 635, 635, 924, 924, 942, 942, 959, 959, 965, 965, 972, 972, 997, 997, 1007, 1007, 1032, 1032, 1065, 1065, 1075, 1075, 1107, 1107, 1120, 1120], "q = (1/2, 1/2, 1/2)": [27, 27, 66, 69, 75, 77, 88, 90, 94, 97, 100, 108, 115, 117, 123, 125, 126, 128, 134, 140, 143, 150, 154, 160, 163, 170, 175, 179, 182, 189, 190, 197, 204, 204, 206, 211, 212, 219, 219, 227, 227, 236, 236, 238, 253, 256, 258, 260, 273, 277, 283, 285, 298, 299, 368, 368, 391, 393, 411, 413, 450, 452, 455, 460, 495, 497, 540, 540, 540, 544, 548, 551, 555, 562, 562, 566, 576, 578, 604, 614, 619, 622, 625, 635, 929, 932, 939, 944, 950, 953, 963, 963, 965, 965, 999, 1002, 1005, 1008, 1028, 1029, 1039, 1041, 1072, 1074, 1118, 1139, 1145, 1162]}, "dispersion_cm-1": {"(ζ, 0, 0)": {"ζ = 0": [0, 0, 0, 11, 34, 58, 74, 75, 78, 81, 90, 94, 97, 99, 100, 114, 117, "…", 1076, 1077, 1109, 1133, 1139], "ζ = 1/2*": [9, 22, 29, 34, 52, 59, 72, 73, 79, 81, 88, 92, 95, 96, 105, "…", 1074, 1081, 1105, 1134, 1139], "ζ = 1": [7, 34, 37, 45, 53, 68, 75, 77, 83, 85, 87, 88, 95, 96, 105, "…", 1074, 1088, 1098, 1135, 1138]}, "(0, ζ, 0)": {"ζ = 0": [0, 0, 0, 3, 34, 58, 74, 75, 78, 81, 90, 94, 97, 98, 100, 113, 117, "…", 1076, 1079, 1109, 1138, 1181], "ζ = 1/2*": [-6, 37, 54, 60, 73, 75, 85, 92, 97, 103, 107, 109, 113, 113, 115, "…", 1073, 1106, 1116, 1172, 1178], "ζ = 2/3": [-7, 36, 62, 65, 69, 73, 82, 86, 96, 98, 100, 104, 104, 113, 115, "…", 1073, 1104, 1110, 1163, 1173], "ζ = 1": [7, 34, 37, 45, 53, 68, 75, 77, 83, 85, 87, 88, 95, 96, 105, "…", 1074, 1088, 1098, 1135, 1138]}, "(0, 0, ζ)": {"ζ = 0": [0, 0, 0, 12, 34, 58, 74, 75, 78, 81, 90, 94, 97, 97, 100, 117, 119, "…", 1076, 1077, 1109, 1127, 1138], "ζ = 1/4*": [18, 28, 31, 32, 54, 62, 70, 73, 77, 82, 85, 94, 98, 100, 104, "…", 1078, 1082, 1113, 1125, 1129], "ζ = 1/2": [27, 27, 53, 53, 57, 57, 72, 72, 79, 79, 99, 99, 102, 102, 103, 103, 121, 121, 134, 134, 143, 143, 161, 161, 168, 168, 184, 184, 191, 191, "…", 1032, 1032, 1065, 1065, 1075, 1075, 1107, 1107, 1120, 1120]}}, "density_of_states": {"bin_width_cm-1": 100, "percent_of_modes": [11, 19, 19, 5, 7, 12, 6, 0, 0, 11, 8, 3], "percent_imaginary": 0.1}, "mean_frequency_cm-1": null, "zero_point_energy_meV_per_atom": null, "vibrational_entropy_J_per_K_mol_atoms": null, "isochoric_heat_capacity_J_per_K_mol_atoms": null}, "ground_state": {"method": "r²SCAN", "program": "our DFT code", "energy_above_hull_meV_per_atom": 0, "magnetic_order": "none"}, "notes_on_the_results": {"notes": ["The force constants are from frozen waves at 6 distinct wavevectors, on a superlattice that is at least 13 Å across. One more wave was calculated, where the interpolation was imaginary. One further wave was calculated apart, and the interpolation doesn't use it.", "It isn't settled whether any mode is imaginary. The lowest calculated mode is 7i cm⁻¹ at q = (1, 1/3, 0). That mode's stiffness is within the calculation's noise of zero. It has 95% of its kinetic energy on Cs. Cs moves furthest.", "The sums over the modes don't count as values, since they need every mode to be real, which is in doubt. With every imaginary mode, which is 0.1% of all, taken as a real one of the same size, the sums over the zone give a mean frequency of 455 cm⁻¹, a zero-point energy of 84.6 meV per atom, and at 298 K an entropy of 19.5 and a heat capacity of 16.9 J/(K·mol of atoms). The lowest gap in the spectrum runs from 333 to 362 cm⁻¹.", "The dispersion's lines are in the reciprocal axes of the conventional cell, and run from Γ up to the wave that doubles the primitive cell. A point with * is interpolated, which is least sure for the lowest branches, and can make a real mode imaginary. At ζ = 0 the longitudinal modes have their shift for that direction. Here the interpolation may well make the lowest modes too soft. Only the lowest and the highest modes are listed, and … stands for the rest."]}, "run_times": {"this_property": ["Our DFT code, r²SCAN single point, 416 runs: from 7 s (36 atoms, 36 k-points) to 1.9 min (72 atoms, 24 k-points) on 16 vCPUs, summing to 4.9 h.", "Our DFT code, r²SCAN DFPT permittivity and Born charges with their ground state (36 atoms, 30 k-points, further k-points of its own for the field's response): 34 s on 16 vCPUs (Intel Xeon).", "phonopy, phonon spectrum and thermal properties from given force constants (36 atoms): 21 s on 4 vCPUs (AMD EPYC).", "phonopy, phonon density of states from given force constants (36 atoms): 6 s on 4 vCPUs (AMD EPYC).", "phonopy, phonon dispersion from given force constants (36 atoms): 2 s on 4 vCPUs (AMD EPYC).", "Together these used 79 vCPU-hours."]}}